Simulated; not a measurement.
{"formula": "RbBiGeS4", "space_group": "P2_1/c", "property": "band gap under pressure", "method": {"name": "r²SCAN+rVV10, from cells of slightly less and more volume with the shape and atoms relaxed, at 0 K", "program": "dft", "known_error": "In our tests of r²SCAN on nine mostly stiff crystals without moments, the gap's dE/d ln V was on average 1.0 eV from the measured one and its dE/dP 7 meV per GPa, though a soft crystal's error per GPa can be many times that."}, "notes": ["The slopes leave out spin–orbit coupling, which can change them.", "The remaining notes are on the crystal's structure and ground state.", "Without spin–orbit coupling, the gap in r²SCAN+rVV10 of a compound of Pb, Bi or Po can be far wider than the real one, as it is in PbTe and Bi₂Te₃.", "With spin–orbit coupling a gap in r²SCAN+rVV10 is usually too narrow, so it needn't be nearer the real one than the gap without."], "values": {"gap_slope_with_pressure_meV_per_GPa": -76.9, "gap_slope_with_log_volume_eV": 1.68, "least_direct_gap_slope_with_log_volume_eV": 1.91, "hydrostatic_bulk_modulus_GPa": 21.8}, "structure": {"cell": {"a": 6.57, "b": 6.784, "c": 17.804, "beta": 108.32}, "sites": [["Rb", "4e", 0.225, 0.2505, 0.466], ["Bi", "4e", 0.2626, 0.2052, 0.2205], ["Ge", "4e", 0.2936, 0.7306, 0.8413], ["S", "4e", 0.0859, 0.7527, 0.4167], ["S", "4e", 0.0858, 0.6734, 0.7174], ["S", "4e", 0.4735, 0.5124, 0.1355], ["S", "4e", 0.5025, 0.0037, 0.1445]], "relaxed_in": "r²SCAN+rVV10", "starting_structure": "a measured one from the Crystallography Open Database"}, "ground_state": {"method": "r²SCAN+rVV10", "program": "dft", "energy_above_hull_meV_per_atom": 0, "band_gap_eV": 2.11, "band_gap_with_spin_orbit_eV": 1.74, "magnetic_order": "none"}, "notes_on_the_results": {"notes": ["With 2% less and more volume (steps of 0.02 in ln V), and the shape and atoms relaxed, the pressure changes by +0.48 and −0.40 GPa, which is a bulk modulus of 21.8 GPa. Each 1% of volume changes a by 0.26%, b by 0.33% and c by 0.35%, and the angles too.", "The r²SCAN+rVV10 gap changes by −30 meV when squeezed and by +37 meV when stretched, so dE/d ln V is 1.68 eV and dE/dP is −76.9 meV per GPa.", "The least direct gap changes by −35 meV when squeezed and by +42 meV when stretched, so its dE/d ln V is 1.91 eV and its dE/dP is −87.7 meV per GPa."]}, "run_times": {"this_property": ["r²SCAN+rVV10 relaxation in a fixed cell, 9 runs (28 atoms, 60 k-points): from 45 s (3 steps) to 3.0 min (8 steps) on 16 vCPUs (Intel Xeon), summing to 15 min.", "r²SCAN+rVV10 single point with band energies, 3 runs (28 atoms, bands at 29 k-points): from 19 s (12 k-points) to 21 s (18 k-points) on 16 vCPUs (Intel Xeon), summing to 59 s.", "Together these used 4.4 vCPU-hours."]}}